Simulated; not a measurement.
{"film": "WSi2", "face": "tetragonal WSi₂(112)", "precursor": "WOF4", "co_reactants": ["SiH2I2"], "about": "A calculated cycle of thermal atomic layer deposition (ALD), in growth on one face of the film itself, so it says nothing of nucleation on another material. Its values are calculated, and use a measurement only where they say so. The precursor and the process may never have been tried, and volatility wasn't calculated. * marks an adsorbed species, (g) a gas and (s) a solid. Formulas show which atoms are joined, and no multiple bonds.", "caveat": "In rev-vdW-DF2's tests of this slab with Cl, CO and an adatom, a finer k-mesh than the energies' moved an energy of adsorption by up to 0.005 eV (0.3%), a wider cell (where the site was the same) by 0.04 eV (2.4%), and more held layers by 0.09 eV (5.5%), where the percentages are of those energies' mean size. Its outer atoms shift off their symmetric places, in patterns that lie within 0.02 eV a cell of one another. The film is taken to be this form of the crystal, though it may grow in another, or be amorphous.", "series": ["Thermal ALD on tetragonal WSi₂(112) with SiH2I2, in which the metal's precursor changes", "Thermal ALD on tetragonal WSi₂(112) from WOF4, in which the co-reactant changes", "Thermal ALD from WOF4 and SiH2I2, in which the film or its face changes"], "conditions": "WOF4 at 10 Pa for 2 s, then SiH2I2 at 100 Pa for 10 s, each followed by 5 s in vacuum.", "method": {"slab": "The slab was cut from the crystal at rev-vdW-DF2's lattice (a = 3.226, c = 7.858 Å), and is 8.4 Å thick, with its lowest 57% of atoms held and Si outermost. In rev-vdW-DF2 it had the lowest surface energy of 19 endings of 9 low-index faces that aren't polar, each in its smallest cell, at chemical potentials midway between those of the film's equilibria with its two neighbouring solids.", "dft": "Plane-wave PAW DFT in our DFT code. Each adsorbed fragment and each step was calculated alone on a slab about 11 to 14 Å wide. Learned potentials proposed poses and paths, and rev-vdW-DF2 gave the structures and the adsorbates' harmonic vibrations. r²SCAN+rVV10, optB88-vdW and RPBE are single points on those. optB88-vdW is close kin to rev-vdW-DF2, so their agreement shows little. RPBE has no dispersion, and can leave a molecule unbound on those structures, which acts as a false barrier to its landing, so its kinetics means little for bulky precursors.", "network": "The steps were listed by rule: the loss of each ligand, the scissions of small fragments, chosen transfers of H and of ligands, and the ways to volatile products. A step outside that list may be faster. A metal complex or silane that any of our cycles doses is taken only in the pose in which it lands, even where a step makes it on the face. Some have a form that is lower by 0.2 to about 2 eV, so such a step can be far too slow.", "rates": "Harmonic transition-state theory, on the adsorbates' own modes less a saddle's lowest, with those under 50 cm⁻¹ raised to that, and ideal gases with their full entropy. There's no tunnelling, and equivalent paths count once. Diffusion and a molecule's landing in its adsorbed state are assumed to have no barrier. An atom joins or leaves a solid, with no barrier, as a bare adatom. On a flat face a lone one usually lies well above the solid, so the last ligand may leave more easily at a real step or island. A metal atom can also do so with one of the face's O, as at a kink, and in a further run with one halogen. Either can give etching, which may or may not be real. Where DFT's layers of a compound film's own elements, or of Al or Zn, gather into islands, atoms also pass straight between those and the solids, which can speed etching as well as growth, though a step's values are a lone adatom's. Other atoms first have to leave theirs.", "simulation": "Our own mean-field rate equations, with 15 sites a nm² and nothing fitted to measurements, ran from the clean face for up to 100 cycles. Residues can go on building up for thousands, so even a growth that isn't marked as still changing may later fall, or stop. By-products never return, one with a metal, Si or B but no C or H leaves no faster than its vapour pressure in that functional allows (where it isn't also a reactant, and the calculated solids and 100 Pa of O2 can make it up; RPBE's is often many powers of ten above the others', and can give false etching), and the face keeps its structure. In a cycle, residues stay on top and block the face, and a solid that their chemical potentials favour is only noted. The precursor was also run by itself, on the steps that all its cycles on this face share, and once more with its metal's carbides, nitrides, oxides and phosphides free to grow and one atomic layer of the film within reach. Any carbon of its own can also become graphite, with no barrier, in a third such run, and in no other. In those three its own O, and its N except on a nitride, are crowded as its other fragments are. No other solid has a surface of its own, so the model can miss the growth of an oxide that ends a real window. The cycles ended sooner only where they repeated exactly, or were very slow to integrate. Any others are marked as still changing if their deposit varied by over 5% plus 0.005 atoms a nm² in the last 30, unless they swing. A swing's mean can depend on the time steps. The metal and each calculated compound of the film's two elements can grow, with no barrier to nucleation or to mixing, though a bare metal atom reaches a compound only through its pure solid, and one atomic layer of the earlier film can react in each cycle, or in the whole of a reactant's run by itself. Many windows rest on that depth. Si or B that nothing takes up stays adsorbed, so its dose limits itself by assumption. Bare foreign adatoms that are under 1e-20 a site name no solid, unless the face also holds islands of them, or bare carbon chains. A gas whose solids weren't calculated is assumed to have another halide's vapour pressure: WI3 takes WCl3's, WI4 takes WCl4's, WOI4 takes WOCl4's and WO2I2 takes WO2Cl2's. In rev-vdW-DF2 at 300 °C, 37 pairs of one metal's like chlorides, bromides and iodides, of which at least one was under 100 Pa, differed by a mean 0.8 powers of ten (6% of the free energy of vaporisation), and Mo's and Rh's fluorides by up to 4.", "crowding": "A fragment's binding weakens as in DFT's layers of it, or of one with the same two or more atoms other than H, and steeply beyond the densest, which a small cell can make too sharp for a large ligand. Any other, and NH3, is raised by the layer's spreading pressure times its van der Waals footprint, and if it's volatile by at most its binding. Any attraction in DFT's layers is left out, unless single atoms gather into islands. A gas with a calculated vapour pressure counts as volatile above 1e-4 Pa, a sharp switch that can itself start or stop the growth. Only this cycle's own layers lend their curves, so another cycle on this face may crowd the same fragment differently. A molecule that may lie on top of the layer takes almost no room, so one that evaporates slowly can pile up past a layer. A metal complex's saddle is raised as its reactants are, and any other by the mean of its two sides. There are no hydrogen bonds between unlike species, so NH3 and H2O are hindered too much. In 5678 of our rev-vdW-DF2 calculations of a fragment or a saddle in a layer of another, made after this rule was chosen, the mean rise was 0.52 eV, and 0.80 eV by this rule, whose mean error was 0.50 eV (77% of the rises' mean size). 40% of those layers were of O, CO, Cl or F, and 75% on pure metals. A full layer can jam, since a step's products need their whole size in it, which can give a false lack of growth. Growth can be very sensitive to those sizes: making one residue 7% smaller cut one cycle's a hundredfold, and giving fragments that differ only in H their own sizes, in place of one, moved some onsets by over 200 K, in several functionals alike. The model also assumes that H crowds only H, that bare metal atoms crowd only each other, that a co-reactant's own O, N, halogen, Si, B, Al or Zn species crowd only each other (but for O beside a halide or oxide precursor), and that all the rest crowd each other. In DFT's layers those groups do crowd each other. The assumption stands in for a real layer's defects and for reactions on top of it, so the groups' amounts can add up to more than a real face holds. One further run has a single group."}, "checks_against_measurements": ["This model missed our pass mark against published processes (70% of each outcome right, and temperatures within 50 K, better than guessing their median and 75% in order). So did an earlier version, whose cases guided its changes. It ran at its own doses, on flat faces, and is fitted to no case, but wasn't built blind to any. Growth counted, self-limited or not, at any temperature that the paper tried, unless one foreign solid stayed favoured. The figures are rev-vdW-DF2's. Its new cases are too few for a pass. Of 6 processes that grew the metal, it grew it in 3, but all of those are just old cases with one more dose. In 6 that grew an oxide or a nitride, it grew no metal, but nothing else either. For 7 precursors, its temperatures of decomposition were a mean 219 K from the published ones (42% of the absolute temperature; +162 K with its sign), or 120 K (23%; +40 K) if their carbon can become graphite, against 85 K for guessing their median. Many of the published ones are only upper bounds, and one is disputed. On the old cases, which are no test of the changes, it grew the metal in 19 of the 24 that did (RPBE in 4, and rev-vdW-DF2 in 2 if every adsorbate crowds every other), and wrongly in 3 of the 11 that didn't. It was off by 78 K (16%; +58 K) in 18 lowest reported temperatures of growth, against 47 K for guessing, and by 267 K (50%; +255 K) in 8 of decomposition, or 126 K (24%; +37 K) with graphite, against 86 K. Temperatures outside 50 to 650 °C count as those ends, and without graphite 9 of the 15 precursors didn't decompose below 650 °C. Most of the processes that grew the metal burn the ligands of Ru, Rh or Ir, and none confirms the model's growth from a chloride, or of a silicide or an aluminide.", "Against the tabulated enthalpies of 26 whole reactions of 12 precursors (halides, carbonyls and RuO₄), for each molecule of precursor, the mean absolute error was 1.57 eV (47% of the mean size) in rev-vdW-DF2, 1.59 (47%) in r²SCAN+rVV10, 1.94 (57%) in optB88-vdW and 1.76 (52%) in RPBE. Every one was too far uphill in every method, so the methods' spread doesn't show this error. VASP repeated three of them in all but RPBE, and was a further 0.05 to 0.36 eV uphill (2% to 13% of the error). In rev-vdW-DF2, 93 differences between them of over 0.3 eV (5.1 on average) were 15% off, and 95% had the right sign. So rev-vdW-DF2 missed our pass mark (0.5 eV and 15%). For 3 that burn two precursors' ligands, the mean absolute error was 5.53 eV (8.9% of the mean size) in rev-vdW-DF2, 4.46 (7.1%) in r²SCAN+rVV10, 5.67 (9.1%) in optB88-vdW and 4.88 (7.8%) in RPBE. So rev-vdW-DF2 missed our pass mark (the same).", "Against 15 barriers of small molecules on Ru, Rh, Ir and NiAl, derived from measurements (three are those of functionals that match molecular beams, one of them RPBE), the mean absolute error was 0.41 eV (46% of the mean size) in rev-vdW-DF2, 0.50 (55%) in r²SCAN+rVV10, 0.35 (39%) in optB88-vdW and 0.16 (18%) in RPBE. On average rev-vdW-DF2 put the 7 from the gas 0.56 eV (77%) too low, the 5 splittings on the surface 0.29 eV (31%) too low and the 3 recombinations 0.28 eV (22%) too high. In rev-vdW-DF2, 29 differences between them of over 0.2 eV (0.87 on average) were 58% off, and 86% had the right sign. So rev-vdW-DF2 missed our pass mark (0.2 eV and 25%, with differences under 50% off and 85% right in sign). RPBE met it. Trends between faces are barely tested. No measured case had a halogen, a precursor or a large ligand, or was on Mo or a silicide.", "Against 9 binding energies of H, O and small molecules on Ru, Rh and Ir, derived from measurements, the mean absolute error was 0.33 eV (29% of the mean size) in rev-vdW-DF2, 0.49 (43%) in r²SCAN+rVV10, 0.33 (29%) in optB88-vdW and 0.29 (25%) in RPBE. In rev-vdW-DF2, all of them were too strong. RPBE's error is mostly that of NH₃ and two alkanes, which it binds too weakly or not at all. In rev-vdW-DF2, 7 differences between them of over 0.2 eV (0.61 on average) were 25% off, and 100% had the right sign. So rev-vdW-DF2 missed our pass mark (0.2 eV and 25%, with differences under 50% off and 85% right in sign). Trends between faces are barely tested. No measured case had a halogen, a precursor or a large ligand, or was on Mo or a compound."], "this_network": {"fragments": 78, "steps": {"with a saddle": 103, "with no saddle on their lowest proposed path": 12, "with an estimated top": 6, "dropped, since a fragment of theirs falls apart by itself": 2, "left out for want of a value": 1}, "layers": 10, "left_out": ["SiFI3* → SiI3* + F*"]}, "how_steps_are_given": "Each functional's list is the reaction energy and the barrier (electronic, in eV), and log10 of the rate constant per second at 200, 300 and 400 °C. All are for the bare face, and count from reactants that lie apart, so crowding changes them. A rate is the constant times each reactant's coverage, and a landing's is for one site at its dose's pressure. The bonds and the prefactor are rev-vdW-DF2's, and the prefactor goes with the electronic barrier at 300 °C. The lists of fastest steps rank only scissions, chosen transfers and desorption, and not additions or most other reverse steps, which may be faster.", "cycle": {"simulation": "rev-vdW-DF2's at 575 °C", "outcome": "self-limited growth, with solid SiO2 favoured", "its last cycle's balance for each W atom, to two figures, without traces but with side reactions, which an endless supply of gas can make huge": "2.1 WOF4(g) + 24 SiH2I2(g) → WSi2(s) + 1.1 WOF3(g) + 2.6 SiF2(g) + 19 SiI2(g) + SiO(g) + 20 H2(g) + 0.097 I2(g) + 8.4 HI(g) + 2.6 I(g)", "route": "One closed route along that cycle's net flows, for one unit of WSi2. Others run beside it, so its net reaction needn't be the balance.", "net": {"reaction": "WOF4(g) + 5 SiH2I2(g) → WSi2(s) + 2 SiF2(g) + SiO(g) + 10 HI(g)", "electronic energy, and free energy at 200, 300 and 400 °C with each gas at 1 bar, in eV": {"rev-vdW-DF2": [6.52, 1.65, 0.75, -0.15], "r²SCAN+rVV10": [7.8, 2.93, 2.03, 1.13], "optB88-vdW": [7.25, 2.38, 1.48, 0.58], "RPBE": [6.87, 2.0, 1.1, 0.2]}, "agreement": "The functionals agree on the sign at 300 °C, where they differ by up to 1.28 eV, or 96% of its mean size.", "by_other_methods": {"about": "Enthalpy at 298 K, partly from measurement. The gases and the solid's free atoms are in each method, in Gaussians, with rev-vdW-DF2's vibrations. The atoms condense by their elements' measured enthalpies of sublimation (CRC Handbook, 2000), and a compound forms from its elements in rev-vdW-DF2. It has no spin–orbit coupling, whose lowering of a heavy atom would put deposition further downhill. No rate or simulation uses it. Against the tabulated enthalpies of 12 reductions of gaseous halides and oxides by H₂, the mean absolute error was 0.46 eV (20% of the mean size) in ωB97M-V, 0.55 (23%) in ωB97M(2) and 0.35 (15%) in CCSD(T). So ωB97M-V missed our pass mark (0.5 eV and 15%). On the 26 reactions by which the slabs' methods were checked, the mean absolute error was 0.72 eV (21% of the mean size) in ωB97M-V, 0.85 (25%) in ωB97M(2) and 0.32 (9.4%) in CCSD(T). On the 3 that burn ligands, the mean absolute error was 1.68 eV (2.7% of the mean size) in ωB97M-V, 1.68 (2.7%) in ωB97M(2) and 0.32 (2.1%) in CCSD(T) (on the 1 that gave a value). No scored case had Rh or Ir.", "enthalpy_at_25_°C_eV": {"CCSD(T)": 5.45, "ωB97M-V": 5.17, "ωB97M(2)": 6.07}}}, "doses": [{"dose": "WOF4", "sum": "WOF4(g) + 4 Si* → WSi2(s) + 2 SiF2(g) + O*", "steps": [{"step": "WOF4(g) → WOF4*", "rev-vdW-DF2": [-0.56, 0.0, 3.7, 3.6, 3.6], "r²SCAN+rVV10": [-0.63, 0.0, 3.7, 3.6, 3.6], "optB88-vdW": [-0.69, 0.0, 3.7, 3.6, 3.6], "RPBE": [-0.02, 0.0, 0.0, 0.2, 0.4]}, {"step": "WOF4* → WOF3* + F*", "rev-vdW-DF2": [-2.41, 0.03, 12.1, 12.1, 12.1], "r²SCAN+rVV10": [-2.79, 0.0, 13.0, 13.1, 13.1], "optB88-vdW": [-2.33, 0.07, 11.7, 11.7, 11.8], "RPBE": [-1.87, 0.45, 7.6, 8.4, 9.0], "bonds_at_the_saddle": "W–F 2.22 Å", "log10_prefactor": 12.3}, {"step": "WOF3* → WOF2* + F*", "note": "Its lowest proposed path had no saddle. Any further barrier is the height of a pose on that path over the lowest one.", "rev-vdW-DF2": [-0.48, 0.0, 13.0, 13.1, 13.1], "r²SCAN+rVV10": [-0.62, 0.0, 13.0, 13.1, 13.1], "optB88-vdW": [-0.42, 0.0, 13.0, 13.1, 13.1], "RPBE": [-0.44, 0.0, 13.0, 13.1, 13.1], "log10_prefactor": 13.1}, {"step": "WOF2* → WOF* + F*", "note": "Its lowest proposed path had no saddle. Any further barrier is the height of a pose on that path over the lowest one.", "rev-vdW-DF2": [-1.59, 0.0, 13.0, 13.1, 13.1], "r²SCAN+rVV10": [-1.69, 0.0, 13.0, 13.1, 13.1], "optB88-vdW": [-1.56, 0.0, 13.0, 13.1, 13.1], "RPBE": [-1.82, 0.0, 13.0, 13.1, 13.1], "log10_prefactor": 13.1}, {"step": "WOF* → WO* + F*", "rev-vdW-DF2": [-0.36, 0.89, 3.3, 4.9, 6.1], "r²SCAN+rVV10": [-0.3, 0.94, 2.8, 4.5, 5.7], "optB88-vdW": [-0.35, 0.9, 3.2, 4.8, 6.0], "RPBE": [-0.55, 0.95, 2.7, 4.4, 5.7], "bonds_at_the_saddle": "W–F 2.12 Å", "log10_prefactor": 12.8}, {"step": "WO* → W(s) + O*, as at a kink, with no saddle by assumption", "reaction_energy_eV": {"rev-vdW-DF2": -0.54, "r²SCAN+rVV10": -0.7, "optB88-vdW": -0.56, "RPBE": -0.1}}, {"step": "Si* + F* → SiF*", "times": "2", "rev-vdW-DF2": [0.64, 1.33, -1.2, 1.3, 3.0], "r²SCAN+rVV10": [0.6, 1.56, -3.6, -0.7, 1.3], "optB88-vdW": [0.65, 1.32, -1.2, 1.3, 3.0], "RPBE": [0.67, 1.4, -2.0, 0.6, 2.4], "bonds_at_the_saddle": "F–Si 1.79 Å", "log10_prefactor": 12.9}, {"step": "SiF* + F* → SiF2*", "times": "2", "rev-vdW-DF2": [0.1, 0.81, 3.7, 5.2, 6.3], "r²SCAN+rVV10": [0.14, 0.86, 3.1, 4.7, 5.8], "optB88-vdW": [0.0, 0.8, 3.8, 5.3, 6.3], "RPBE": [0.16, 0.96, 2.0, 3.8, 5.1], "bonds_at_the_saddle": "Si–F 1.72 Å", "log10_prefactor": 12.3}, {"step": "SiF2* → SiF2(g)", "times": "2", "rev-vdW-DF2": [1.85, 1.85, -1.7, 1.5, 3.8], "r²SCAN+rVV10": [2.33, 2.33, -6.8, -2.7, 0.2], "optB88-vdW": [1.83, 1.83, -1.4, 1.8, 4.0], "RPBE": [1.39, 1.39, 3.2, 5.6, 7.2], "log10_prefactor": 17.8}, {"step": "1/2 W(s) + Si* → 1/2 WSi2(s)", "times": "2", "reaction_energy_eV": {"rev-vdW-DF2": -0.52, "r²SCAN+rVV10": -0.62, "optB88-vdW": -0.48, "RPBE": -0.51}}]}, {"dose": "SiH2I2", "sum": "5 SiH2I2(g) + O* → SiO(g) + 10 HI(g) + 4 Si*", "steps": [{"step": "SiH2I2(g) → SiH2I2*", "times": "5", "rev-vdW-DF2": [-0.63, 0.0, 4.7, 4.6, 4.6], "r²SCAN+rVV10": [-0.66, 0.0, 4.7, 4.6, 4.6], "optB88-vdW": [-0.7, 0.0, 4.7, 4.6, 4.6], "RPBE": [0.18, 0.18, -1.7, -1.1, -0.7]}, {"step": "SiH2I2* → SiHI2* + H*", "times": "5", "rev-vdW-DF2": [-1.31, 0.18, 11.1, 11.3, 11.5], "r²SCAN+rVV10": [-1.46, 0.25, 10.4, 10.8, 11.1], "optB88-vdW": [-1.31, 0.22, 10.7, 11.0, 11.2], "RPBE": [-1.27, 0.28, 10.1, 10.5, 10.8], "bonds_at_the_saddle": "Si–H 1.58 Å", "log10_prefactor": 13.0}, {"step": "SiHI2* → SiI2* + H*", "times": "5", "note": "Its lowest proposed path had no saddle. Any further barrier is the height of a pose on that path over the lowest one.", "rev-vdW-DF2": [-0.42, 9.5, 9.9, 10.3], "r²SCAN+rVV10": [-0.5, 0.31, 8.9, 9.4, 9.8], "optB88-vdW": [-0.34, 0.38, 8.1, 8.8, 9.3], "RPBE": [-0.28, 0.48, 7.1, 8.0, 8.6], "log10_prefactor": 12.2}, {"step": "SiI2* → SiI* + I*", "times": "5", "rev-vdW-DF2": [-0.32, 0.05, 11.8, 11.9, 11.9], "r²SCAN+rVV10": [-0.39, 0.1, 11.2, 11.4, 11.5], "optB88-vdW": [-0.32, 0.07, 11.5, 11.6, 11.7], "RPBE": [-0.49, 0.06, 11.6, 11.8, 11.8], "bonds_at_the_saddle": "Si–I 2.63 Å", "log10_prefactor": 12.3}, {"step": "SiI* + H* → HI* + Si*", "times": "5", "note": "Its top isn't a converged saddle, but is held where a learned potential's was.", "rev-vdW-DF2": [1.33, 1.41, -0.2, 2.4, 4.2], "r²SCAN+rVV10": [1.57, 1.63, -2.6, 0.4, 2.5], "optB88-vdW": [1.43, 1.45, -0.6, 2.0, 3.9], "RPBE": [1.33, 1.5, -1.1, 1.6, 3.5], "log10_prefactor": 14.8}, {"step": "Si* + O* → SiO*", "rev-vdW-DF2": [-0.03, 0.36, 9.0, 9.6, 10.1], "r²SCAN+rVV10": [0.07, 0.41, 8.4, 9.2, 9.7], "optB88-vdW": [-0.04, 0.38, 8.8, 9.5, 10.0], "RPBE": [-0.12, 0.35, 9.1, 9.7, 10.2], "bonds_at_the_saddle": "O–Si 2.49 Å", "log10_prefactor": 12.8}, {"step": "SiO* → SiO(g)", "rev-vdW-DF2": [2.45, 2.45, -9.0, -4.6, -1.5], "r²SCAN+rVV10": [2.81, 2.81, -12.9, -7.8, -4.3], "optB88-vdW": [2.32, 2.32, -7.6, -3.5, -0.6], "RPBE": [1.97, 1.97, -3.9, -0.4, 2.0], "log10_prefactor": 16.9}, {"step": "H* + I* → HI*", "times": "5", "rev-vdW-DF2": [1.86, 1.86, -6.0, -2.6, -0.3], "r²SCAN+rVV10": [2.08, 2.08, -8.0, -4.3, -1.7], "optB88-vdW": [1.89, 1.93, -6.7, -3.3, -0.8], "RPBE": [1.87, 1.95, -6.9, -3.4, -1.0], "bonds_at_the_saddle": "I–H 1.79 Å", "log10_prefactor": 13.7}, {"step": "HI* → HI(g)", "times": "10", "rev-vdW-DF2": [0.34, 0.34, 11.5, 12.0, 12.3], "r²SCAN+rVV10": [0.36, 0.36, 11.3, 11.8, 12.2], "optB88-vdW": [0.37, 0.37, 11.2, 11.7, 12.1], "RPBE": [-0.03, 0.0, 13.0, 13.1, 13.1], "log10_prefactor": 15.0}]}]}, "competing_reactions": {"fastest_steps_of_each_reactant_and_ligand": {"WOF4*": [{"step": "WOF4* → WOF3* + F*", "values": "as above"}, {"step": "WOF4* → WOF4(g)", "rev-vdW-DF2": [0.56, 0.56, 10.9, 11.7, 12.3], "r²SCAN+rVV10": [0.63, 0.63, 10.1, 11.1, 11.7], "optB88-vdW": [0.69, 0.69, 9.4, 10.5, 11.3], "RPBE": [0.02, 0.02, 13.0, 13.1, 13.1], "log10_prefactor": 16.6}, {"step": "WOF4* + Si* → WOF3* + SiF*", "rev-vdW-DF2": [-1.77, 0.39, 8.5, 9.2, 9.7], "r²SCAN+rVV10": [-2.19, 0.46, 7.7, 8.5, 9.1], "optB88-vdW": [-1.68, 0.36, 8.8, 9.5, 9.9], "RPBE": [-1.2, 0.57, 6.6, 7.6, 8.4], "bonds_at_the_saddle": "W–F 2.06 Å, F–Si 2.01 Å", "log10_prefactor": 12.6}], "SiH2I2*": [{"step": "SiH2I2* → SiH2I2(g)", "rev-vdW-DF2": [0.63, 0.63, 10.7, 11.7, 12.3], "r²SCAN+rVV10": [0.66, 0.66, 10.4, 11.4, 12.1], "optB88-vdW": [0.7, 0.7, 9.9, 11.0, 11.8], "RPBE": [-0.18, 0.0, 13.0, 13.1, 13.1], "log10_prefactor": 17.2}, {"step": "SiH2I2* → SiH2I* + I*", "rev-vdW-DF2": [-1.4, 0.16, 11.1, 11.4, 11.6], "r²SCAN+rVV10": [-1.54, 0.23, 10.4, 10.8, 11.1], "optB88-vdW": [-1.41, 0.21, 10.6, 10.9, 11.2], "RPBE": [-1.44, 0.33, 9.4, 9.9, 10.3], "bonds_at_the_saddle": "Si–I 2.55 Å", "log10_prefactor": 12.8}, {"step": "SiH2I2* → SiHI2* + H*", "values": "as above"}]}, "the_precursor_alone": {"about": "One dose and purge of the precursor on the clean face at 400 °C, in rev-vdW-DF2's simulation.", "gases_given_off_less_taken_up_per_nm2": {"SiF2(g)": 8.9, "WOF4(g)": -7.3, "SiF4(g)": 1.1, "WO2F2(g)": 0.018}, "left_on_each_nm2": {"O*": 7.3, "F*": 7.0}, "one_of_its_routes": "WOF4(g) → W(s) + 4 F* + O*", "steps": [{"step": "WOF4(g) → WOF4*", "values": "as above"}, {"step": "WOF4* → WOF3* + F*", "values": "as above"}, {"step": "WOF3* → WOF2* + F*", "values": "as above"}, {"step": "WOF2* → WOF* + F*", "values": "as above"}, {"step": "WOF* → WO* + F*", "values": "as above"}, {"step": "WO* → W(s) + O*, as at a kink, with no saddle by assumption", "values": "as above"}]}, "by_thermodynamics": {"about": "Each reactant's most favourable overall reaction by itself or with the film, whatever its rate, among the calculated solids and this network's gases, by rev-vdW-DF2's free energy at 300 °C.", "WOF4": {"reaction": "3/4 WSi2(s) + WOF4(g) → 1/2 SiO2(s) + 7/4 W(s) + SiF4(g)", "electronic energy, and free energy at 200, 300 and 400 °C with each gas at 1 bar, in eV": {"rev-vdW-DF2": [-4.08, -3.86, -3.82, -3.79], "r²SCAN+rVV10": [-4.62, -4.4, -4.36, -4.33], "optB88-vdW": [-4.31, -4.08, -4.05, -4.01], "RPBE": [-3.41, -3.19, -3.15, -3.12]}, "agreement": "The functionals agree on the sign at 300 °C, where they differ by up to 1.21 eV, or 31% of its mean size."}, "SiH2I2": {"reaction": "SiH2I2(g) → 1/2 Si(s) + 1/2 SiI4(g) + H2(g)", "electronic energy, and free energy at 200, 300 and 400 °C with each gas at 1 bar, in eV": {"rev-vdW-DF2": [-0.11, -0.29, -0.32, -0.35], "r²SCAN+rVV10": [-0.06, -0.24, -0.27, -0.3], "optB88-vdW": [-0.1, -0.27, -0.3, -0.34], "RPBE": [0.06, -0.11, -0.14, -0.17]}, "agreement": "The functionals agree on the sign at 300 °C, where they differ by up to 0.18 eV, or 70% of its mean size."}}, "decomposition_in_the_gas": {"method": "Single points in Gaussian bases in our DFT code, on PBE0-D3(BJ) structures, for the single steps that a search with the learned potential OrbMol-v2 found likeliest. Saddles have transition-state theory's rates, and bonds that break without one a ceiling, from rejoining at every collision. The rates are for 10 Pa of the vapour in 100 Pa of N2, and are forward ones alone, so less is lost where the products rejoin. Surfaces, chains and routes of several steps aren't counted, and can be far faster. Against 5 measured rates of silanes' and aluminium alkyls' eliminations at high pressure, the rates were off by a mean factor of 18.1 in ωB97M-V, 19.8 in PBE0-D3(BJ) and 86.0 in r²SCAN-D4. As free-energy barriers, in ωB97M-V, 8 differences between them of over 0.2 eV (0.68 on average) were 29% off, and 100% had the right sign. So ωB97M-V missed our pass mark (tenfold, with differences under 50% off and 85% right in sign). No transition metal's rate was checked, nor the slowing at low pressure. These rates aren't in the simulation.", "WOF4": {"fastest_at_400_°C": "WOF4 → WOF3 + F", "log10 of a ceiling on the calculated channels' forward rate per second at 200, 300 and 400 °C": {"ωB97M-V": [-39.7, -29.6, -22.5], "PBE0-D3(BJ)": [-39.5, -29.4, -22.4], "r²SCAN-D4": [-42.5, -31.9, -24.5], "ωB97M(2)": [-40.7, -30.4, -23.2], "CCSD(T)": [-40.8, -30.5, -23.3]}}, "SiH2I2": {"fastest_at_400_°C": "SiH2I2 → SiHI + HI", "log10 of the calculated channels' forward rate per second at 200, 300 and 400 °C": {"ωB97M-V": [-13.2, -8.7, -5.7], "PBE0-D3(BJ)": [-14.2, -9.5, -6.2], "r²SCAN-D4": [-14.1, -9.3, -6.1], "ωB97M(2)": [-13.8, -9.3, -6.1], "CCSD(T)": [-13.5, -9.0, -5.8]}}}}, "simulated_growth": {"about": "Simulated every 25 °C. Growth is the metal's atoms a nm² in the last cycle, and counts from 0.15. It's unlimited, as in chemical vapour deposition, if it's over 30 or if a dose of the precursor by itself still deposits over a quarter as much after 200 to 1,900 s of it, on the shared steps, which lack any traps or routes that this cycle's add. That deposit may then still be changing, by tenfold or more. What one reactant deposits otherwise is named at about that share, and etching is a net loss of the metal. Such rates assume an endless supply of gas. Self-limited growth needn't be saturated, since the cycle may clear the residues that stop a reactant by itself. A window is where growth is self-limited, the metal's share of the deposit is within 9 at.% of the film's, the precursor doesn't go on depositing with its residues, and no foreign solid is named. One is named only if it's favoured at the end of every dose (in unlimited growth, of the precursor's), among the elements and the incomplete set of compounds, nearly all binary, that were calculated. The face also has to hold over one atom a nm² of each of its foreign elements, even if only in whole ligands, so a solid may be favoured within a window too. Of several, the one that gains most for each of its atoms is named, though another may be more stable. Where the cycles swing, and no solid passes that test in all of them, one that passes it in over half of them is named. All four functionals put every checked deposition from a halide, a carbonyl or RuO4 too far uphill, by about half of its enthalpy's mean size, so a lack of growth, or etching, may be false even where they agree.", "doubt": "SiO leaves as fast as its vapour pressure in the model allows at 550 to 600 °C in rev-vdW-DF2; 550 to 650 °C in optB88-vdW. That rate is an upper bound, and the pressure can be several powers of ten off, so any etching, onset or end of growth there is unsure. Near or below the simulated amounts of F*, I* and O*, DFT's layers rebuild the face or react, so their saturation is unsure, and a real face may go on reacting.", "rev-vdW-DF2": {"outcomes": {"50 to 550 °C": "no growth of WSi2, with solid SiO2 favoured", "575 to 600 °C": "self-limited growth, with solid SiO2 favoured", "625 to 650 °C": "self-limited growth; a dose converts or removes nearly all of the main solid within reach, so the amounts may depend on that assumed depth"}, "°C": [100, 150, 200, 250, 300, 350, 400], "W in a cycle": [0, 0, 0.011, 0.0068, 0.05, 0, 0], "Si in a cycle": [0, 0, -0.013, 0.03, 0.1, 0, 0], "W from the precursor alone": [0, 0, 0.027, 0.0083, 0, 0, 0], "still_changing_in_the_last_cycle": "200, 250 and 300 to 350 °C", "earlier_cycles_that_did_grow_where_the_last_doesn't,_if_ten_or_more": {"225 °C": 14, "250 °C": 10, "300 °C": 15, "325 °C": 12, "350 °C": 25, "375 °C": 21, "400 °C": 17}, "at_400_°C_where_the_cycles_give_no_growth": {"left_on_each_nm2": {"O*": 16, "SiO*": 5.0, "Si*": 2.0, "H*": 0.13}, "most_limiting_step": "The face is still slowly filling with O, of which the doses remove less than they bring."}}, "r²SCAN+rVV10": {"outcomes": {"50 to 650 °C": "no growth of WSi2, with solid SiO2 favoured"}, "°C": [100, 150, 200, 250, 300, 350, 400], "W in a cycle": [0, 0, 0.0064, 0, 0.016, 0.052, 0.008], "Si in a cycle": [0, 0, -0.0091, 0, 0, 0.21, 0.016], "W from the precursor alone": [0, 0, 0.01, 0.027, 0, 0, 0], "still_changing_in_the_last_cycle": "225 to 250 and 350 to 400 °C", "earlier_cycles_that_did_grow_where_the_last_doesn't,_if_ten_or_more": {"250 °C": 21, "275 °C": 18, "300 °C": 10, "350 °C": 15, "375 °C": 10, "400 °C": 21}, "where_the_layer_swings_from_cycle_to_cycle_so_that_the_last_ones'_mean_is_given": "650 °C", "at_400_°C_where_the_cycles_give_no_growth": {"left_on_each_nm2": {"O*": 16, "SiO*": 5.6, "H*": 0.72, "Si*": 0.12}, "most_limiting_step": "The face is still slowly filling with O, of which the doses remove less than they bring."}}, "optB88-vdW": {"outcomes": {"50 to 550 °C": "no growth of WSi2, with solid SiO2 favoured", "575 to 625 °C": "self-limited growth, with solid SiO2 favoured", "650 °C": "self-limited growth; a dose converts or removes nearly all of the main solid within reach, so the amounts may depend on that assumed depth"}, "°C": [100, 150, 200, 250, 300, 350, 400], "W in a cycle": [0, 0, 0.015, 0.019, 0, 0, 0], "Si in a cycle": [0, -0.0069, 0, 0, 0.15, 0, 0], "W from the precursor alone": [0, 0, 0, 0.0093, 0, 0, 0], "still_changing_in_the_last_cycle": "200, 275 and 325 °C", "earlier_cycles_that_did_grow_where_the_last_doesn't,_if_ten_or_more": {"225 °C": 19, "250 °C": 11, "325 °C": 20, "350 °C": 29, "375 °C": 18, "400 °C": 11}, "where_the_layer_swings_from_cycle_to_cycle_so_that_the_last_ones'_mean_is_given": "575 and 650 °C", "at_400_°C_where_the_cycles_give_no_growth": {"left_on_each_nm2": {"O*": 15, "SiO*": 4.2, "Si*": 3.8, "H*": 0.27}, "most_limiting_step": "The face is still slowly filling with O, of which the doses remove less than they bring."}}, "RPBE": {"outcomes": {"50 to 650 °C": "no growth of WSi2"}, "°C": [100, 150, 200, 250, 300, 350, 400], "W in a cycle": [0, 0, 0, 0, 0, 0, 0], "Si in a cycle": [0, 0, 0, 0, 0, 0, 0.0097], "W from the precursor alone": [0, 0, 0, 0, 0, 0, 0], "at_400_°C_where_the_cycles_give_no_growth": {"left_on_each_nm2": {"I*": 1.1, "Si*": 0.8, "F*": 0.53, "H*": 0.12}}}, "rev-vdW-DF2, if every adsorbate crowds every other": {"50 to 400 °C": "no growth of WSi2, with solid SiO2 favoured", "425 to 625 °C": "no growth of WSi2", "650 °C": "etching"}, "rev-vdW-DF2, if a metal atom can join or leave the film with one halogen, as at a kink": {"50 to 550 °C": "no growth of WSi2, with solid SiO2 favoured", "575 to 600 °C": "self-limited growth, with solid SiO2 favoured", "625 to 650 °C": "self-limited growth; a dose converts or removes nearly all of the main solid within reach, so the amounts may depend on that assumed depth"}}, "one_simulated_cycle": {"about": "Cycle 36 of rev-vdW-DF2's simulation at 575 °C, on each nm². Only the largest amounts are given.", "doses": [{"dose": "WOF4", "gases_given_off_less_taken_up": {"SiF2(g)": 1.2, "WOF4(g)": -1.0, "WOF3(g)": 0.54, "SiO(g)": 0.15}, "left_after_its_purge": {"O*": 14, "SiO*": 4.7}, "change_in_solids": {"WSi2(s)": 0.47}}, {"dose": "SiH2I2", "gases_given_off_less_taken_up": {"SiH2I2(g)": -12, "H2(g)": 9.6, "SiI2(g)": 9.0, "HI(g)": 4.0, "I(g)": 1.2, "SiO(g)": 0.32, "I2(g)": 0.046}, "left_after_its_purge": {"O*": 14, "SiO*": 4.7, "Si*": 2.5}, "change_in_solids": {}}]}, "simulated_window_up_to_400_°C": {"rev-vdW-DF2": "none", "r²SCAN+rVV10": "none", "optB88-vdW": "none", "RPBE": "none", "agreement": "No functional has one.", "rev-vdW-DF2, if every adsorbate crowds every other": "none", "rev-vdW-DF2, if the steps whose tops weren't found have no barrier": "none", "rev-vdW-DF2, if a metal atom can join or leave the film with one halogen, as at a kink": "none"}}